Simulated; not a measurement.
{"molecule": "Ni(PH3)", "what": "How (phosphine)nickel ionises, takes up an electron and breaks into ions, in the gas", "formula": "H3NiP", "ligands": {"PH3": "phosphine"}, "about": "Each species is calculated as one molecule in vacuum, in its lowest form found. Molecules are chosen to fill series, and some have never been made.", "series": ["The ions of M(PH3), in the gas", "The ions of NiL (L neutral), in the gas", "The ions of Ni(CO)ₙ(PH3), in the gas", "Ions by the loss of PH3 from M(PH3), in the gas", "Ions by the loss of L from NiL (L neutral), in the gas", "Ions by the loss of PH3 from Ni(CO)ₙ(PH3), in the gas"], "method": {"program": "PySCF 2.15.1, with density fitting. Our own code converges most of its orbitals, by direct minimisation, moves the atoms, and does some of its sums in a faster order.", "structures": "Relaxed in ωB97X-D3(BJ) and def2-TZVP (def2-SVP on C and H past 12 atoms), with core potentials beyond Kr, and with diffuse s and p functions for an anion. Differences of its forces gave the harmonic vibrations. Hirshfeld's charges and spins rest on spherical, spin-restricted Hartree–Fock atoms in their ground configurations, with fractional fillings.", "search": "A neutral's shapes, conformers and spins were searched with the learned potential OrbMol-v2, and then with DFT. Each ion was relaxed in its likely spins, first in def2-SVP, from the neutral's structure, from forms that the potential proposed and, with up to 8 atoms, from stretched and bent ones. It's the lowest form that any start reached, even if its bonds changed. Other isomers weren't searched for, and may lie lower. A second search for Ni(PH3)⁻ started with a neutral ligand pulled off.", "energies": "Differences of single points on those structures, with all electrons and scalar relativity (X2C), in x2c-TZVPPall with diffuse s, p and d functions (on H, x2c-TZVPall with a diffuse s). Each electronic state is the lowest found in ωB97X-D3(BJ), and the other methods start from it. Open shells are unrestricted, and so is a singlet where that was found to lower it. The main method is ωB97M-V, whose VV10 term is added after convergence, and B2GP-PLYP is a double hybrid. Each species has the spin that is lowest in ωB97M-V, unless all three other functionals put another lower. PBE0, and r²SCAN more so, tend to spread a hole or an extra electron too widely, which makes such ions too stable. An anion counts only if it holds its electron, in ωB97M-V and at its own structure, since the energy of one that doesn't depends on the basis.", "CCSD(T)": "On BHandHLYP's determinant of the same state, in x2c-QZVPPall with diffuse s to f functions (on H, x2c-TZVPPall with diffuse s and p). The empty orbitals are cut to the natural ones with fillings over about 10⁻⁴, and MP2 adds the rest. The valence is correlated, with the outer core of groups 1 to 12 and the filled d shell of groups 13 and 14. It isn't extrapolated to a complete basis.", "shared_terms": "Every method's value includes the same spin–orbit shift, from two-component X2C with Boettger's screening, in a split-valence basis, with 30% exact and 70% non-collinear Slater exchange, whose spin part is scaled where a transition metal's spin would otherwise change. In tests that scaling itself lowered a state by up to 0.14 eV (2% of an ionisation energy), and which states had it isn't recorded. The shift can also miss much of a degenerate level's lowering, which matters most in small radicals of heavy metals. Adiabatic values and thresholds are for 0 K, with the same unscaled zero-point energies. Vertical ones have none. An affinity is positive where the anion lies below the neutral.", "neutrals_whose_search_was_refined_in_PBE0-D3(BJ)_in_dft": ["PH3"]}, "checks_against_measurements": ["On 24 measured vertical ionisation energies of transition metals' compounds (d⁰ and d¹⁰ halides and oxides, metallocenes and two carbonyls), ωB97M-V is off by a mean of 0.22 eV (2.3%), which passes the limit of 5% that was set beforehand, as do its trends. It had no case like this one, so this counts as unchecked.", "On 23 measured adiabatic ionisation energies of transition metals' compounds (small oxides, carbonyls, Cp compounds and three monofluorides), ωB97M-V is off by a mean of 0.22 eV (2.9%), which passes the limit of 5% that was set beforehand, as do its trends. It had no case like this one, so this counts as unchecked.", "On 36 measured adiabatic electron affinities of transition metals' compounds (mostly oxides and carbonyls, with only two halides), ωB97M-V is off by a mean of 0.20 eV (9.8%), which passes the limit of 12% that was set beforehand, as do its trends. It had no case like this one, so this counts as unchecked.", "On 14 measured vertical detachment energies (two thirds of them of metal halides' closed-shell anions), ωB97M-V is off by a mean of 0.13 eV (2.7%), but that is too few to judge. It gave no value for 1 more. Its mean signed error is -2.0%, and its largest is 0.22 eV. Its differences between related molecules are 17% off, and 5 of the 5 that are clearly not zero have the right sign. The other methods' mean errors are PBE0-D3(BJ) 11.1% on 14, r²SCAN-D4 15.0% on 14, B2GP-PLYP-D3(BJ) 5.4% on 14, CCSD(T) 1.2% on 14.", "On 16 measured thresholds of dissociative ionisation (of halomethanes, three hydrides and three carbonyls), ωB97M-V is off by a mean of 0.25 eV (2.1%), which passes the limit of 3% that was set beforehand, as do its trends. It had no case like this one, so this counts as unchecked.", "Vertical affinities and the other thresholds have no check of their own."], "check_of_the_search": "120 of these molecules, of up to 25 atoms, were drawn at random and calculated again from other starts, with twice the search. Of 63 main-group ones, 59 kept their ionisation energies and adiabatic affinity within 0.05 eV (about 0.5% of an ionisation energy), and in 1 a value changed by over 0.2 eV or only one search found the ion. Of 57 with a transition metal, 54 kept their ionisation energies and adiabatic affinity within 0.05 eV (about 0.5% of an ionisation energy), and in none a value changed by over 0.2 eV or only one search found the ion.", "check_in_a_second_code": "Psi4 1.11 repeated ωB97M-V's single points for 56 small molecules drawn at random, from its own first guess and with no search for the electronic state. Of 99 adiabatic ionisation energies and affinities, 88 agree within 0.02 eV (about 0.2% of an ionisation energy, or 1% of an affinity), and 9 differ by over 0.1 eV. In 8 of those Psi4's total energies are the higher, as they would be if it stopped in a higher state. The median difference is 0.3 meV. ", "doubts": ["Some of these results are doubtful; see the notes after them."], "ionisation": {"vertical_ionisation_energy": {"eV": {"ωB97M-V": 6.11, "PBE0-D3(BJ)": 6.17, "r²SCAN-D4": 6.67, "B2GP-PLYP-D3(BJ)": 7.37, "CCSD(T)": 6.67}, "agreement": "They agree on its sign, and span 1.26 eV (21% of ωB97M-V's).", "of_which_eV": {"spin–orbit": -0.02}}, "adiabatic_ionisation_energy": {"eV": {"ωB97M-V": 5.92, "PBE0-D3(BJ)": 5.99, "r²SCAN-D4": 6.63, "B2GP-PLYP-D3(BJ)": 7.22, "CCSD(T)": 6.53}, "agreement": "They agree on its sign, and span 1.30 eV (22% of ωB97M-V's).", "of_which_eV": {"zero-point": 0.0, "spin–orbit": -0.02}}, "the_ion's_relaxation_from_the_neutral's_structure_in_ωB97M-V_eV": -0.19, "the_orbital_that_is_emptied_in_ωB97M-V": {"percent_on": {"Ni 3d": 98}, "rms_radius_Å": 0.8, "without_that_electron_it_is_a": "doublet"}}, "attachment": {"vertical_electron_affinity": {"eV": {"ωB97M-V": 0.02, "PBE0-D3(BJ)": 0.26, "r²SCAN-D4": 0.45, "B2GP-PLYP-D3(BJ)": -1.35, "CCSD(T)": -0.03}, "agreement": "They disagree on its sign, and span 1.80 eV.", "of_which_eV": {"spin–orbit": 0.0}}, "anion's_vertical_detachment_energy": {"the_ion_is": "loosely held pieces", "eV": {"ωB97M-V": 1.06, "PBE0-D3(BJ)": 1.15, "r²SCAN-D4": 1.2, "B2GP-PLYP-D3(BJ)": 1.09, "CCSD(T)": 1.32}, "agreement": "They agree on its sign, and span 0.26 eV (25% of ωB97M-V's).", "of_which_eV": {"spin–orbit": 0.02}}, "the_extra_electron's_orbital_in_the_relaxed_anion_in_ωB97M-V": {"percent_on": {"Ni 4s": 51, "Ni 3d": 40, "beyond the free atoms' filled and partly filled shells": 5}, "rms_radius_Å": 2.0, "without_that_electron_it_is_a": "triplet"}, "notes": ["Ni(PH3)⁻ has 1 stretched or broken Ni–P bond (3.93 Å). Without the long bond, its pieces are Ni (Hirshfeld charge -0.84) and PH3 (Hirshfeld charge -0.16).", "A spectrum is unlikely to show the adiabatic value, since that form is so unlike the neutral, and a barrier may lie between them."]}, "breaking": {"a_threshold_is": "The least energy that an electron has to bring, for two parts at rest in their lowest forms. An ion can appear later than that, since no barrier or rate of breaking is calculated, and attachment happens only at the molecule's resonances, which aren't calculated either. A negative threshold means that the step gives out energy. To break a bond into neutrals or an ion pair, an electron usually has to excite the molecule first, which can take several eV more than the energy given. Only the breaks that are listed were calculated, and another, such as one within a ligand or the loss of H2 or HX, may need less.", "breaks": [{"parts": [{"species": "Ni", "name": "nickel atom", "spins": {"Ni": "triplet", "Ni⁺": "doublet", "Ni⁻": "doublet"}, "in_ωB97M-V_eV": {"adiabatic ionisation energy": 7.5, "adiabatic electron affinity": 1.06}}, {"species": "PH3", "name": "phosphine", "spins": {"PH3": "singlet", "PH3⁺": "doublet"}, "in_ωB97M-V_eV": {"adiabatic ionisation energy": 9.85}, "notes": ["No form of PH3⁻ was found that holds its electron and lies less than 1 eV above PH3, in ωB97X-D3(BJ) and without zero-point energy."]}], "thresholds": [{"bond dissociation energy at 0 K": "Ni(PH3) → Ni + PH3", "eV": {"ωB97M-V": 0.75, "PBE0-D3(BJ)": 0.71, "r²SCAN-D4": 1.19, "B2GP-PLYP-D3(BJ)": 2.03, "CCSD(T)": 1.31}, "agreement": "They agree on its sign, and span 1.32 eV (176% of ωB97M-V's).", "of_which_eV": {"zero-point": -0.08, "spin–orbit": -0.02}}, {"dissociative ionisation": "e⁻ + Ni(PH3) → Ni⁺ + PH3 + 2 e⁻", "eV": {"ωB97M-V": 8.26, "PBE0-D3(BJ)": 8.54, "r²SCAN-D4": 9.48, "B2GP-PLYP-D3(BJ)": 9.68, "CCSD(T)": 8.9}, "agreement": "They agree on its sign, and span 1.42 eV (17% of ωB97M-V's).", "of_which_eV": {"zero-point": -0.08, "spin–orbit": -0.04}}, {"dissociative ionisation": "e⁻ + Ni(PH3) → Ni + PH3⁺ + 2 e⁻", "eV": {"ωB97M-V": 10.6, "PBE0-D3(BJ)": 10.43, "r²SCAN-D4": 10.87, "B2GP-PLYP-D3(BJ)": 11.72, "CCSD(T)": 11.12}, "agreement": "They agree on its sign, and span 1.29 eV (12% of ωB97M-V's).", "of_which_eV": {"zero-point": -0.09, "spin–orbit": -0.02}}, {"dissociative attachment": "e⁻ + Ni(PH3) → Ni⁻ + PH3", "eV": {"ωB97M-V": -0.31, "PBE0-D3(BJ)": -0.29, "r²SCAN-D4": 0.22, "B2GP-PLYP-D3(BJ)": 1.04, "CCSD(T)": 0.13}, "of_which_eV": {"zero-point": -0.08, "spin–orbit": -0.04}}, {"ion pair": "e⁻ + Ni(PH3) → Ni⁻ + PH3⁺ + e⁻", "eV": {"ωB97M-V": 9.54, "PBE0-D3(BJ)": 9.43, "r²SCAN-D4": 9.89, "B2GP-PLYP-D3(BJ)": 10.72, "CCSD(T)": 9.94}, "agreement": "They agree on its sign, and span 1.29 eV (14% of ωB97M-V's).", "of_which_eV": {"zero-point": -0.09, "spin–orbit": -0.04}}]}], "notes": ["In ωB97M-V the lowest dissociative ionisation here is e⁻ + Ni(PH3) → Ni⁺ + PH3 + 2 e⁻, at 8.26 eV. It's the lowest in the other methods too."]}, "structures": [{"species": "Ni(PH3)", "spin": "singlet", "spins_relaxed": ["singlet", "triplet"], "electronic_energies_of_other_low_spins_over_this_one_eV": {"triplet": {"ωB97M-V": 0.18, "PBE0-D3(BJ)": 0.12, "r²SCAN-D4": 0.45, "B2GP-PLYP-D3(BJ)": 1.36}}, "starts_relaxed": {"by the learned potential": 66, "by DFT": 10}, "in_ωB97X-D3(BJ)": {"parts": [{"part": "Ni", "count": 1, "Hirshfeld_charge_e": -0.09}, {"part": "PH3", "count": 1, "distances_Å": {"Ni–P": 2.003}, "Hirshfeld_charge_e": 0.09}], "zero_point_energy_eV": 0.744, "harmonic_wavenumbers_cm⁻¹": "446 464 464 1042 1144 1144 2427 2428 2448", "atoms_Å": "Ni 0.000 0.000 0.000; P 0.918 -0.448 1.723; H 1.288 -1.780 2.025; H 2.168 0.131 2.052; H 0.299 -0.180 2.967"}}, {"species": "Ni(PH3)⁺", "spin": "doublet", "⟨S²⟩_in_ωB97M-V": 0.75, "spins_relaxed": ["doublet", "quartet"], "starts_relaxed": {"by the learned potential": 14, "by DFT": 4}, "in_ωB97X-D3(BJ)": {"parts": [{"part": "Ni", "count": 1, "Hirshfeld_charge_e": 0.54, "Hirshfeld_spin": 0.98}, {"part": "PH3", "count": 1, "distances_Å": {"Ni–P": 2.249}, "Hirshfeld_charge_e": 0.46, "Hirshfeld_spin": 0.01}], "zero_point_energy_eV": 0.749, "harmonic_wavenumbers_cm⁻¹": "308 446 446 1006 1124 1124 2533 2551 2551", "atoms_Å": "Ni 0.000 0.000 0.000; P 1.014 -0.503 1.943; H 1.339 -1.853 2.137; H 2.242 0.131 2.180; H 0.298 -0.202 3.110"}}, {"species": "Ni(PH3)⁻", "spin": "doublet", "⟨S²⟩_in_ωB97M-V": 0.75, "starts_relaxed": {"by the learned potential": 10, "by DFT": 6}, "in_ωB97X-D3(BJ)": {"parts": [{"part": "Ni", "count": 1, "Hirshfeld_spin": 1.01}, {"part": "PH3", "count": 1, "distances_Å": {"Ni–P": 3.933}, "Hirshfeld_spin": -0.01}], "zero_point_energy_eV": 0.663, "harmonic_wavenumbers_cm⁻¹": "46 121 176 1012 1131 1142 2203 2435 2438", "atoms_Å": "Ni 0.000 0.000 0.000; P 2.735 0.321 2.807; H 3.480 1.269 2.061; H 3.470 -0.783 2.306; H 1.690 0.209 1.835"}}], "notes_on_the_results": {"doubts": ["ωB97M-V is 0.64 eV from CCSD(T) for e⁻ + Ni(PH3) → Ni⁺ + PH3 + 2 e⁻ (and over 0.35 eV for the adiabatic electron affinity, the vertical ionisation energy, the adiabatic ionisation energy and 4 more thresholds), so the main value is unsure.", "CCSD(T) is unsure, since its triples move it by 1.19 eV for e⁻ + Ni(PH3) → Ni⁺ + PH3 + 2 e⁻ (and over 0.6 eV for the adiabatic electron affinity, the vertical ionisation energy, the adiabatic ionisation energy and 4 more thresholds).", "The double hybrid lies 1.37 eV outside the other functionals' range for the vertical electron affinity (and over 0.6 eV for the vertical ionisation energy, the adiabatic electron affinity and 4 thresholds). Either side may be wrong, as where one determinant describes a species badly.", "In r²SCAN-D4 the first search's form of Ni(PH3)⁻ is lower than the one given, by up to 0.10 eV.", "In r²SCAN-D4, Ni slid away from the electronic state that it started in.", "In B2GP-PLYP-D3(BJ), Ni(PH3)⁻ at the neutral's structure slid away from the electronic state that it started in.", "In r²SCAN-D4 the vertical affinity is above the adiabatic one, by up to 0.49 eV in electronic energy, which a method's own lowest structures and states couldn't give. These are single points on ωB97X-D3(BJ)'s, so at least one of the two values is poor there."]}, "run_times": ["search over shapes, conformers and spins, with the learned potential OrbMol-v2 (5 atoms): 26 s on 4 vCPUs (Intel Xeon).", "ωB97X-D3(BJ) relaxations of a neutral species, with its vibrations, and its single points in four functionals and with spin–orbit coupling, and its ions at that structure, its Hartree–Fock orbitals and its dipole in small fields, in PySCF, 3 runs (1 to 5 atoms): 26 to 497 s each on 4 vCPUs (AMD EPYC).", "CCSD(T) in a quadruple-zeta basis, in PySCF, 3 runs (5 atoms): 83 to 380 s each on 8 vCPUs (AMD EPYC, Intel Xeon).", "search over the ions' shapes, conformers and spins, with the learned potential OrbMol-v2, 2 runs (4 to 5 atoms): 14 to 18 s each on 4 vCPUs (AMD EPYC).", "ωB97X-D3(BJ) relaxations of a cation, with its vibrations, and its single points in four functionals and with spin–orbit coupling, in PySCF, 3 runs (1 to 5 atoms): 25 to 284 s each on 4 vCPUs (AMD EPYC).", "ωB97X-D3(BJ) relaxations of an anion, with its vibrations, and its single points in four functionals and with spin–orbit coupling, in PySCF, 2 runs (1 to 5 atoms): 99 to 525 s each on 4 vCPUs (AMD EPYC).", "ωB97X-D3(BJ) relaxations of an anion, with its vibrations, and its single points in four functionals and with spin–orbit coupling, in PySCF (5 atoms): 477 s on 8 vCPUs (Intel Xeon).", "CCSD(T) in a quadruple-zeta basis, in PySCF, 5 runs (1 to 4 atoms): 8 to 70 s each on 4 vCPUs (AMD EPYC).", "ωB97X-D3(BJ) relaxations of an anion, in PySCF (4 atoms): 18 s on 4 vCPUs (AMD EPYC).", "a repeat of a neutral's Hartree–Fock orbitals, in PySCF (5 atoms): 7 s on 16 vCPUs (AMD EPYC)."]}